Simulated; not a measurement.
{"formula": "ScCd3", "space_group": "P6_3/mmc", "property": "electron–phonon coupling and superconductivity", "method": {"name": "Harmonic phonons and their coupling to the electrons by linear response in r²SCAN, without spin–orbit coupling, and then the isotropic Eliashberg equations, with an assumed μ* of 0.13, the conventional value (arXiv:cond-mat/9604124), which we take at the phonons' root mean square energy", "program": "dft", "known_error": "In our tests on 39 superconductors it gave 0.3 to 5.5 times the measured transition temperature, and typically 1.3 times, on 20 its λ was typically 1.5 times the value inferred from experiment, and a few metals that hardly superconduct, or don't, got transitions of up to 12 K."}, "notes": ["The mesh of phonons stands for a supercell 13 Å wide. The electrons' smearing of 0.4 eV, with which the phonons were calculated, can hide a weak charge-density wave. For the sums over the Fermi surface, the phonons and their coupling were interpolated onto a much denser mesh.", "With an eighth of the points on the mesh for the Fermi surface, λ comes out within 1%. The full mesh's density of states is within 3% of the converged one. The phonons' own mesh wasn't refined. At q = (0, 0, 0.5) and q = (0.5, 0, 0.5) in the reciprocal axes of the cell that is given, where a distortion would double the primitive cell, the phonons are merely interpolated, so an instability there could be missed.", "A transition temperature of zero means that none was found down to 0.1 K."], "structure": {"cell": {"a": 6.337, "c": 4.852}, "sites": [["Sc", "2c", "1/3", "2/3", 0.25], ["Cd", "6h", 0.8337, 0.6674, 0.25]], "relaxed_in": "r²SCAN", "starting_structure": "a measured one from the Crystallography Open Database"}, "values": {"electron_phonon_coupling_lambda": 0.3, "lambda_by_the_element_that_moves": {"Sc": 0.08, "Cd": 0.22}, "three_lowest_branches_share_of_lambda_percent": 19, "most_strongly_coupled_share_of_the_zone_that_gives_half_of_lambda_percent": 46, "superconducting_temperature_K": 0.0, "superconducting_temperature_at_other_mu_star_K": {"0.10": 0, "0.16": 0}, "superconducting_temperature_anisotropic_K": 0.0, "sommerfeld_coefficient_with_phonon_enhancement_mJ_per_K2_per_mol_of_formula_units": 6.6, "states_of_both_spins_at_fermi_level_per_eV_per_atom": 0.54, "plasma_energy_eV": 4.5, "root_mean_square_fermi_speed_1e6_m_per_s": 0.55, "coupling_weighted_logarithmic_mean_phonon_energy_meV": 12, "coupling_weighted_root_mean_square_phonon_energy_meV": 15, "lambda_times_mean_square_phonon_energy_meV2": 64, "phonon_energy_below_which_half_of_lambda_lies_meV": 11, "highest_phonon_energy_meV": 26}, "ground_state": {"method": "r²SCAN", "program": "dft", "energy_above_hull_meV_per_atom": 0, "magnetic_order": "none"}, "run_times": {"this_property": ["r²SCAN single point, 2 runs (8 atoms): 7 s (80 k-points) and 19 s (640 k-points) on 4 vCPUs (Intel Xeon).", "r²SCAN relaxation (8 atoms, 288 k-points, 4 steps): 21 s on 4 vCPUs (Intel Xeon).", "r²SCAN DFPT electron–phonon coupling with its ground state, Boltzmann resistivity and Eliashberg equations (8 atoms, 324 k-points, 12-point q-mesh, 6,144-point fine k- and q-mesh): 9.6 min on 60 vCPUs (Intel Xeon).", "Together these used 9.6 vCPU-hours."]}}